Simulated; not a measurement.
{"formula": "V3O5F3", "space_group": "Cc", "property": "Bader charges", "method": {"name": "r²SCAN+U (U = 1 eV on V), with Bader's analysis of the density", "program": "our DFT code", "known_error": "In our tests on over 100 crystals, our DFT code's and VASP's mean charges of an element differed by 0.01 e in the median, and by about 0.3 e at most, in perchlorates, where our DFT code's match a calculation with all the electrons."}, "notes": ["Sites are numbered by element in the order of the structure's list, and are given only where an element's atoms differ by 0.05 e or more.", "A Bader charge is not an oxidation state: in a salt it's usually smaller, and in an alloy it also counts how the atoms share the space.", "Our own script averages the atoms' charges, and gives any maximum of the density on a bond between two like atoms of a non-metal or metalloid to those atoms.", "The remaining notes are on the crystal's structure and ground state.", "r²SCAN+U can choose the wrong magnetic order, or give one to a crystal that really has none.", "A U can give moments to a compound with one d electron that really has none, as it does the metal SrVO₃, and VO₂, whose ions really pair."], "caution": "The crystal's structure or ground state is in some doubt; see the notes after the results.", "structure": {"cell": {"a": 8.929, "b": 11.259, "c": 4.896, "beta": 90.89}, "sites": [["V", "4a", 0, 0.0711, 0], ["V", "4a", 0.0096, 0.4044, 0.5169], ["V", "4a", 0.2591, 0.1656, 0.5048], ["O", "4a", 0.1326, 0.0645, 0.6372], ["O", "4a", 0.1361, 0.3035, 0.6058], ["O", "4a", 0.3872, 0.1706, 0.8126], ["O", "4a", 0.3974, 0.073, 0.3171], ["O", "4a", 0.4019, 0.4527, 0.7761], ["F", "4a", 0.1177, 0.46, 0.2017], ["F", "4a", 0.1458, 0.1793, 0.151], ["F", "4a", 0.3854, 0.3032, 0.35]], "relaxed_in": "r²SCAN+U (U = 1 eV on V)", "starting_structure": "a calculated one from the Materials Project"}, "values": {"mean_charges_e": {"V": 2.31, "O": -0.96, "F": -0.7}, "charges_of_unlike_sites_e": {"V1": 2.24, "V2": 2.38, "V3": 2.29, "O1": -1.08, "O2": -0.89, "O3": -0.92, "O4": -1.07, "O5": -0.86}, "mean_basin_volumes_Å3": {"V": 6.8, "O": 12.9, "F": 12.7}}, "ground_state": {"method": "r²SCAN+U", "program": "our DFT code", "energy_above_hull_meV_per_atom": 60, "magnetic_order": "ferromagnetic", "kind_of_order_is_decided_in_this_method": false}, "notes_on_the_results": {"notes": ["The remaining notes are on the crystal's structure and ground state.", "Another structure of this formula, one from Alexandria in space group Cc too but with its atoms arranged differently, lies 13 meV per atom below the crystal.", "The magnetic order is undecided, since the lowest states are too close to rank with confidence.", "The gap depends on the order: in r²SCAN+U and on the same k-points, another state, with opposed spins and no net moment, has a gap that is 0.15 eV wider."]}, "run_times": {"this_property": ["Our DFT code, r²SCAN+U single point with Bader charges (22 atoms, 192 k-points, spin-polarised): 83 s on 16 vCPUs (AMD EPYC)."]}}